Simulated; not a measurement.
{"formula": "BaHf(BO3)2", "space_group": "R-3", "property": "large polarons", "method": {"name": "r²SCAN, by Fröhlich's model and Feynman's solution of it, from the band masses, the Born charges and the vibrations at Γ", "program": "dft", "known_error": "In our tests on six simple semiconductors and halides, the electrons' coupling lay within 20% of the value that follows from measurements in five (listed by Devreese, arXiv:cond-mat/0004497) and was half of it in CuCl (whose measured phonon we took from memory), and holes, edges of d or f bands and compounds of Pb, Bi or Po weren't tested."}, "notes": ["Spin–orbit coupling is left out. Where an edge is made of the levels of Hf, other than s levels, it can change that carrier's mass severalfold, and the other values change with the mass.", "Masses are in electron masses, at the polar phonons' energy from each band edge, and α is the Fröhlich coupling. The model leaves out short-range forces, which can trap a carrier whatever its α.", "Here k is in the reciprocal vectors of the cell that is given.", "The remaining notes are on the crystal's structure and ground state.", "The gap in r²SCAN is typically 20 to 30% too narrow, by our tests."], "structure": {"cell": {"a": 5.163, "c": 16.93}, "sites": [["Ba", "3a", 0, 0, 0], ["Hf", "3b", 0, 0, 0.5], ["B", "6c", 0, 0, 0.2377], ["O", "18f", 0.0333, 0.4618, 0.9061]], "relaxed_in": "r²SCAN", "starting_structure": "a calculated one from the Alexandria database"}, "values": {"electron_frohlich_coupling": 4.83, "electron_polaron_binding_meV": 267, "electron_polaron_mass_m_e": 4.6, "hole_frohlich_coupling": 7.95, "hole_polaron_binding_meV": null, "hole_polaron_mass_m_e": null, "mean_longitudinal_polar_phonon_meV": 53}, "ground_state": {"method": "r²SCAN", "program": "dft", "energy_above_hull_meV_per_atom": 0, "magnetic_order": "none"}, "notes_on_the_results": {"notes": ["ε∞ is 3.19 and ε₀ is 12.7, and 1/ε∞ − 1/ε₀, as a mean over directions, is 0.235. The longitudinal polar modes that screen most lie between 13 and 172 meV. One mean stands for them only roughly.", "Electrons, at the zone-boundary point k = (0, 0, 1.5): the conductivity mass is 1.2, and α uses ⟨√m⟩² = 1.3. Summed over the polar modes, α is 4.83, and with a mean phonon of 52 meV the length √(ħ/2mω) is 7.5 Å. The polaron is bound by 267 meV, and its mass is 4.6. By direction and band, the masses run from about 0.85 to 3.0 or more, so one mass stands for them only roughly.", "Holes, at the zone-boundary point k = (0, 0, 1.5): the conductivity mass is 3.4, and α uses ⟨√m⟩² = 3.6. Summed over the polar modes, α is 7.95, and with a mean phonon of 52 meV the length √(ħ/2mω) is 4.5 Å. The polaron is bound by 496 meV, and its mass is 120. By direction and band, the masses run from about 2.4 to 9.3 or more, so one mass stands for them only roughly. The polaron's binding and mass count as no value, since so strongly coupled a carrier may well trap itself and hop, which a large polaron's model doesn't describe.", "Each band within 0.12 eV of an edge is calculated out to 0.4 Å⁻¹ from it, and interpolated smoothly between the calculated directions. The conductivity mass is from the carriers' mean squared speed in those bands, by Boltzmann's weights. Their kT is set to two fifths of the phonons' energy, so that a parabolic band's current would be carried at that energy.", "For the coupling and the range of masses, a band is taken as a parabola in each direction, which understates α and the polaron's mass where it flattens further out. Where it doesn't reach the phonons' energy, the parabola is fitted where it comes nearest to that, and is rough. In the coupling, a split-off band counts by its Boltzmann factor at 300 K, or is left out if it's over 0.04 eV away and flat in some direction. A polaron's mass is the conductivity mass times the factor that Feynman's whole solution gives for the ellipsoid that best fits its band."]}, "run_times": {"this_property": ["r²SCAN DFPT Γ-point phonons, permittivity and Born charges with their ground state (10 atoms, 81 k-points, further k-points of its own for the field's response): 21 s on 16 vCPUs (Intel Xeon).", "r²SCAN single point with band energies (10 atoms, 81 k-points, bands at 77 k-points): 12 s on 4 vCPUs (Intel Xeon).", "Together these used 6.4 vCPU-minutes."]}}